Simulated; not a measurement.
{"material": "amorphous Hf₅₉La₄₁ oxide", "nominal_atomic_percent": {"Hf": 21.11, "La": 14.67, "O": 64.22}, "how_its_cells_were_made": "The learned potential PET-MAD-S 1.6 cooled 6 melts of about 100 atoms (starting temperature 4400 to 4500 K) at 97 to 300 K/ps, with its pressure corrected to DFT's, to 45% of their starting temperature, and then to 300 K in a few ps. VASP, in r²SCAN+rVV10 without spin, then relaxed each glass's atoms and volume at 0 K. Springs kept the hot anions from pairing. So fast a quench leaves more disorder than a real glass has, and the composition may really crystallise or unmix.", "cells": 6, "density": {"method": "The volume that VASP's r²SCAN+rVV10 gave after the learned potential's quench.", "known_error": "It was 4% from the measured density (root mean square) in 45 oxide glasses and dense films.", "g_per_cm3": 8.03}, "thermal_conductivity": {"method": "Calculated by the harmonic theory of Allen and Feldman, in r²SCAN+rVV10 without spin, by our plane-wave PAW DFT code. That relaxed each cell's atoms again at its volume, to 0.003 eV/Å, and found its force constants by perturbation theory, at 500 eV and Γ. They were interpolated to 4×4×4 wavevectors, with the long-ranged forces of the Born charges. A mode's diffusivity sums its couplings to the others by the heat flux, and we gave that sum's delta function a Gaussian's standard deviation of 0.92 to 1 meV, which is four spacings of the lower half of the modes. The modes have Bose–Einstein statistics, and the structure is frozen at every temperature. Anharmonicity, the long free paths of sound waves, any electrons' heat and a film's interfaces are left out.", "known_error": "It usually reads low, and it failed its check on films. For about 55 bulk oxide glasses at room temperature, it gave a median 0.8 of the measured value, and 0.65 to 1.1 for eight in ten. About a quarter of those were measured as diffusivities, which we multiplied by our own heat capacities. For 19 oxide and nitride films the median was 0.8 too, but that range was 0.5 to 1.6, and it predicted the changes between one laboratory's films no better than assuming none. In–Zn and In–Ga–Zn oxides read 0.45 to 0.75, and no oxide of Hf or Zr could be checked. Other temperatures are nearly unchecked, and the cold values can be much lower still, as Si₃N₄'s was at 100 K.", "numerical_tests": "In tests on three to fourteen oxide cells each, other k-points, a higher cutoff or HSE06 moved the value at 300 K by under 2%. Twice the atoms moved Al₂O₃'s by 2%, and SiO₂'s by −1 ± 8%. VASP's force constants, with our own sum, agreed within 3% in two cells.", "cautions": ["Some of these results are doubtful; see the notes after them."], "at_300_k_w_per_m_k": 0.773, "its_standard_error_over_the_cells": 0.01, "by_cell_at_300_k_w_per_m_k": {"1": 0.767, "2": 0.775, "3": 0.772, "4": 0.754, "5": 0.75, "6": 0.82}, "thermal_diffusivity_at_300_k_mm2_per_s": 0.331, "by_temperature_w_per_m_k": {"100 K": 0.418, "150 K": 0.557, "200 K": 0.656, "250 K": 0.725, "300 K": 0.773, "400 K": 0.831, "500 K": 0.862, "600 K": 0.881}, "notes_on_the_results": {"cautions": ["In cell 2, the Bragg reflections are near or over our limit for a glass, so there may be some crystalline order.", "In cells 5 and 6, some interpolated modes away from Γ are imaginary, and are left out."]}}, "minimum_thermal_conductivity": {"method": "Cahill and Pohl's formula, for comparison, with the speeds of sound from Voigt's averages of VASP's r²SCAN+rVV10 elastic constants. For those a learned potential proposed how the ions follow a strain.", "known_error": "For about 75 oxides and nitrides, the value at 300 K was a median 1.0 times the measured one, and 0.7 to 1.6 for eight in ten. Such cells' Young's moduli average about a fifth under the measured ones, so the speeds are probably a tenth low.", "longitudinal_and_transverse_speeds_km_per_s": [4.43, 2.27], "at_300_k_w_per_m_k": 0.79, "at_high_temperature_w_per_m_k": 0.85}, "thermodynamics": {"method": "Our harmonic sums over the same r²SCAN+rVV10 modes of our DFT code, at constant volume.", "known_error": "They weren't checked against measurements. They leave out anharmonicity, expansion, the glass transition and the configurational entropy.", "heat_capacity_j_per_g_k": {"100 K": 0.135, "150 K": 0.194, "200 K": 0.237, "250 K": 0.269, "300 K": 0.291, "400 K": 0.318, "500 K": 0.333, "600 K": 0.342}, "vibrational_entropy_at_300_k_j_per_k_and_mole_of_atoms": 22.9, "zero_point_energy_mev_per_atom": 59.9}, "vibrations": {"method": "Our sums over the same harmonic r²SCAN+rVV10 modes and Allen–Feldman diffusivities of our DFT code, with the cells pooled. A participation ratio is 1 where all atoms share a mode's energy equally.", "known_error": "They weren't checked against measurements. In four cells of various glasses, VASP's wavenumbers agreed within about 5 cm⁻¹ (root mean square). So small a cell describes the lowest band poorly, and overstates a localised mode's participation ratio.", "columns": ["per cent of the modes", "their mean diffusivity in mm²/s", "per cent of the conductivity at 300 K", "their mean participation ratio at Γ", "per cent of the infrared intensity at Γ, by the Born charges of every cell"], "by_wavenumber_per_cm": {"0 to 50": [2.5, 0.775, 7.3, 0.19, 0.3], "50 to 100": [10.6, 0.457, 18.1, 0.26, 1.4], "100 to 150": [11.9, 0.383, 16.7, 0.29, 3.2], "150 to 200": [10.1, 0.302, 10.9, 0.34, 4.8], "200 to 250": [8.4, 0.233, 6.7, 0.36, 9.0], "250 to 300": [7.6, 0.267, 6.6, 0.33, 17.6], "300 to 350": [7.3, 0.305, 6.9, 0.33, 18.9], "350 to 400": [7.1, 0.306, 6.3, 0.32, 12.2], "400 to 450": [6.7, 0.296, 5.4, 0.31, 9.2], "450 to 500": [6.5, 0.299, 4.9, 0.29, 7.7], "500 to 550": [6.0, 0.296, 4.1, 0.28, 6.5], "550 to 600": [5.0, 0.278, 2.9, 0.27, 4.0], "600 to 650": [3.3, 0.256, 1.6, 0.25, 2.5], "650 to 700": [2.9, 0.199, 1.0, 0.22, 0.9], "700 to 750": [2.6, 0.116, 0.5, 0.16, 0.8], "750 to 800": [1.3, 0.063, 0.1, 0.08, 0.8], "800 to 850": [0.3, 0.021, 0.0, 0.04, 0.2]}}, "dielectric_response": {"method": "Perturbation theory in r²SCAN+rVV10 by our DFT code, on a shifted 2×2×2 mesh, with the ions' part from the harmonic modes at Γ. One soft mode can dominate that part in a cell, so these are medians over every cell.", "known_error": "These weren't themselves checked against measurements. In 356 oxide cells both constants were a median 2% above those of a method in VASP, whose static constant erred by about 25% against measured oxides. That one was 1.6 to 1.8 times too high for five of nine films with much La or Zr, and only 0.4 to 0.6 of the four highest measured constants, those of Nb₂O₅, SrTa₂O₆, LaLuO₃ and a bismuth borate.", "electronic_dielectric_constant": 4.31, "static_dielectric_constant": 22.3, "mean_born_charges_e": {"Hf": 4.83, "La": 4.21, "O": -2.55}}, "notes_on_the_results": {"remarks": ["1 of the 6 melts showed Bragg peaks at first, and ended amorphous only when cooled again, faster."]}, "run_times": ["r²SCAN+rVV10 relaxation, perturbation theory with a field and Allen–Feldman sums in our DFT code, 6 runs (98 to 103 atoms): 814 to 946 s each on 16 vCPUs (AMD EPYC)."]}